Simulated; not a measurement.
{"formula": "Tl3YPu2Se6", "space_group": "C2/m", "property": "magnetic ground state among collinear orders", "method": {"name": "r²SCAN+rVV10", "program": "dft", "known_error": "On compounds of Ce, Yb and the actinides in our tests, it told rightly whether a magnet has a net moment or is an antiferromagnet in 29 of 41, and gave moments to 30 of 43 that have no magnetic order."}, "notes": ["The moments are spins alone, and a site's is that within a sphere whose radius is about 0.4 of its atom's shortest bond.", "A label such as Se2 counts that element's sites, in the structure's order.", "The values with spin–orbit coupling rest on a further run, with no atom moved and the spins started along c. All the others leave it out. A small change in an actinide's spin doesn't show that the coupling matters little.", "A partly filled 5f shell has several states in r²SCAN, and a calculation can end in one that is up to 0.1 eV per atom above the lowest, with another gap and another ranking of the magnetic orders.", "The moments on plutonium are the spins alone, without the orbital moment, which opposes the spin and is usually as large or larger. The real moments on plutonium, and their order, may be quite different, or they may vanish. With five 5f electrons plutonium's real moment is about 1 μB at most, and with six it is zero, so a larger spin here doesn't mean a larger real moment.", "r²SCAN puts the filled 5f levels of plutonium too high and the empty ones too low, so the real gap may be much wider than r²SCAN's.", "With spin–orbit coupling a gap in r²SCAN+rVV10 is usually too narrow, so it needn't be nearer the real one than the gap without."], "caution": "Some of these results are doubtful; see the notes after them.", "values": {"magnetic_order": "antiferromagnetic", "kind_of_order_is_decided_in_this_method": false, "net_moment_μB_per_formula_unit": 0.0, "site_moments_μB": {"Pu": [4.82, -4.82], "Se2": [0.05, -0.05]}, "with_spin_orbit": {"sizes_of_spin_moments_μB": {"Pu": 4.63}}, "without_it_on_the_same_k_points": {"sizes_of_spin_moments_μB": {"Pu": 4.82}}, "list_of_orders": [{"order": "spins opposed in none of the Pu–Pu pairs at 4.20 Å, all at 4.23 Å and all at 8.01 Å", "energy_meV_per_magnetic_atom": -1.4}, {"order": "spins opposed in none of the Pu–Pu pairs at 4.20 Å, none at 4.23 Å and all at 8.01 Å", "energy_meV_per_magnetic_atom": -1.2}, {"order": "spins opposed in none of the Pu–Pu pairs at 4.20 Å, half at 4.23 Å and all at 8.01 Å", "energy_meV_per_magnetic_atom": -0.6}, {"order": "spins opposed in none of the Pu–Pu pairs at 4.20 Å, all at 4.23 Å and none at 8.01 Å", "energy_meV_per_magnetic_atom": -0.4}, {"order": "parallel spins", "energy_meV_per_magnetic_atom": 0}, {"order": "spins opposed in all of the Pu–Pu pairs at 4.20 Å, half at 4.23 Å and none at 8.01 Å", "energy_meV_per_magnetic_atom": 0.8}, {"order": "the ground state's order (spins opposed in all of the Pu–Pu pairs at 4.20 Å, none at 4.23 Å and all at 8.01 Å)", "energy_meV_per_magnetic_atom": 2.2}]}, "structure": {"cell": {"a": 7.279, "b": 12.725, "c": 8.015, "beta": 107.89}, "sites": [["Tl", "2a", 0, 0, 0], ["Tl", "4g", 0, 0.3318, 0], ["Y", "2d", 0, 0.5, 0.5], ["Pu", "4h", 0, 0.1665, 0.5], ["Se", "4i", 0.2411, 0, 0.7088], ["Se", "8j", 0.2332, 0.3362, 0.7075]], "relaxed_in": "r²SCAN+rVV10", "starting_structure": "a calculated one from the Alexandria database"}, "ground_state": {"method": "r²SCAN+rVV10", "program": "dft", "energy_above_hull_meV_per_atom": 0}, "notes_on_the_results": {"notes": ["The lowest orders lie so close that the rougher and the final runs rank them differently, so the kind of order isn't decided.", "By their coarse meshes of k-points, the list's energies can be several meV off.", "Spins are parallel out to 4.21 Å, and opposed in all of the Pu–Pu pairs at 4.24 Å.", "This is the lowest state found from 12 collinear starts. The list's distances and energies, per Pu, are from rougher runs with fewer k-points, on the structure relaxed from parallel spins. With the two compared states relaxed and with the full k-points, this state lies 1.8 meV per Pu below parallel spins. The order that is lowest in the list ends 5.2 meV per Pu above this one. The list leaves out further states, from −0.2 up.", "The ground state's band edges weren't searched for again with spin–orbit coupling, so its gap with that may be too wide."]}}